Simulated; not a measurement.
{"formula": "NbNi5Ga4", "space_group": "P4/mmm", "property": "relaxed structure and formation energy", "method": {"name": "r²SCAN", "program": "dft", "known_error": "On alloys and other crystals with few anions or none in our tests, it missed measured formation enthalpies by 0.05 eV per atom and volumes by 1.5% on average. Its competing phases and elements may have used any of our builds. Put on one zero, their energies agreed within 0.13 meV per atom in nine of ten, but about one magnetic run in fifty ended in another state."}, "notes": ["A learned potential took the relaxation's first steps, and DFT finished it. No distortion of lower symmetry was looked for, except any that an order of spins or orbitals brings, so the crystal may be unstable against one.", "The hull is built from a list of measured and predicted phases of these elements, in the same method. Most of those were relaxed by a learned potential and then loosely by DFT, which in a few left the potential's cell as it was.", "In our tests the cohesive energies of 22 transition metals missed by 0.4 eV per atom on average, and a compound carries its elements' errors in proportion.", "The states at the Fermi level are averaged over about 0.1 eV.", "A label such as Ni1 counts that element's sites, in the structure's order.", "The formation energy is relative to bcc Nb, ferromagnetic fcc Ni and α-Ga.", "Our list of phases has no other structure of this formula, so none was compared."], "structure": {"cell": {"a": 2.834, "c": 15.354}, "sites": [["Nb", "1a", 0, 0, 0], ["Ni", "1d", 0.5, 0.5, 0.5], ["Ni", "2h", 0.5, 0.5, 0.1194], ["Ni", "2h", 0.5, 0.5, 0.3076], ["Ga", "2g", 0, 0, 0.2109], ["Ga", "2g", 0, 0, 0.4039]], "relaxed_in": "r²SCAN", "before_relaxation": {"source": "a calculated one from the Alexandria database", "space_group": "P4/mmm", "cell": {"a": 2.866, "c": 15.592}, "sites": [["Nb", "1a", 0, 0, 0], ["Ni", "1d", 0.5, 0.5, 0.5], ["Ni", "2h", 0.5, 0.5, 0.1186], ["Ni", "2h", 0.5, 0.5, 0.3071], ["Ga", "2g", 0, 0, 0.2101], ["Ga", "2g", 0, 0, 0.4036]]}}, "values": {"formation_energy_eV_per_atom": -0.335, "energy_above_hull_meV_per_atom": 66, "cohesive_energy_eV_per_atom": 4.44, "band_gap_eV": 0.0, "states_at_fermi_level_per_eV_per_atom": 0.54, "unenhanced_sommerfeld_coefficient_mJ_per_K2_per_mol_of_atoms": 1.28, "density_g_per_cm3": 8.96, "volume_Å3_per_atom": 12.33, "magnetic_order": "none", "dimensions_of_bonding": 3, "is_polar": false, "nearest_neighbours_Å": {"Ni–Ga": 2.45, "Nb–Ni": 2.72}, "neighbours": {"Nb": "8 Ni at 2.72 Å and 4 Nb at 2.83 Å", "Ni1": "8 Ga at 2.49 Å and 4 Ni at 2.83 Å", "Ni2": "4 Ga at 2.45 Å, 4 Nb at 2.72 Å and 5 Ni (4 at 2.83 and 1 at 2.89 Å)", "Ni3": "8 Ga at 2.49 Å and 6 Ni (4 at 2.83, 1 at 2.89 and 1 at 2.95 Å)", "Ga1": "8 Ni (4 at 2.45 and 4 at 2.49 Å) and 4 Ga at 2.83 Å", "Ga2": "8 Ni at 2.49 Å and 4 Ga at 2.83 Å"}, "shortest_distances_of_other_pairs_Å": {"Nb–Ga": 3.24}, "lowest_mixture_of_other_formulas": [{"formula": "NiGa", "space_group": "P6/mmm", "share_of_atoms": 0.6, "formation_energy_eV_per_atom": -0.402, "structure_is_by_analogy": true}, {"formula": "Ni2NbGa", "space_group": "P6_3/mmc", "share_of_atoms": 0.4, "formation_energy_eV_per_atom": -0.4, "structure_is_from": "Alexandria"}], "energy_above_that_mixture_meV_per_atom": 66}, "notes_on_the_results": {"notes": ["The NiGa in the mixture lies 41 meV per atom below a measured form, which is in space group Pm-3m (COD 1523760).", "No lower state came from starting with parallel or opposed spins."]}, "run_times": {"relaxation_and_ground_state": ["The learned potential PET-OMat, first guess at the structure, which DFT may not use (10 atoms): 10 s on 4 vCPUs (Intel Xeon).", "r²SCAN single point, 10 runs: from 16 s (10 atoms, 288 k-points, light settings) to 64 s (20 atoms, 144 k-points, spin-polarised, light settings) on 4 vCPUs (Intel Xeon), summing to 6.5 min.", "r²SCAN single point (20 atoms, 144 k-points, spin-polarised, light settings): 33 s on 16 vCPUs (Intel Xeon).", "r²SCAN relaxation (10 atoms, 324 k-points, 6 steps): 31 s on 4 vCPUs (Intel Xeon).", "r²SCAN relaxation (10 atoms, 864 k-points, 5 steps): 9 s on 16 vCPUs (Intel Xeon).", "r²SCAN single point with band energies (10 atoms, 392 k-points, bands at 175 k-points): 11 s on 16 vCPUs (Intel Xeon).", "Together these used 43 vCPU-minutes."]}}